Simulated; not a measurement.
{"formula": "C14H20CoN10O8", "space_group": "P-1", "property": "refractive index and optical absorption", "method": {"name": "r²SCAN+rVV10 by independent particles, moved to HSE06's gap, without excitons, local fields, phonons or spin–orbit coupling", "program": "dft", "known_error": "We have no test on magnets, and in our tests on 54 other crystals with direct gaps over 1.2 eV, it missed the refractive index measured below the gap by 3% on average."}, "notes": ["The onsets share the error of HSE06's gap. In our tests on 44 magnetic insulators of 3d metals, HSE06 missed the measured gap, mostly an edge of absorption, by 0.7 eV on average, and was usually too wide.", "Coordinates of k are in the reciprocal axes of the conventional cell.", "The remaining notes are on the crystal's structure and ground state.", "Without a U, the gap in r²SCAN+rVV10 of a compound with moments on an open d shell can be several times too narrow.", "r²SCAN+rVV10 can choose the wrong magnetic order, or give one to a crystal that really has none."], "caution": "Some of these results are doubtful; see the notes after them.", "values": {"refractive_index_at_long_wavelengths": 1.66, "electronic_permittivity": 2.76, "refractive_index_at_589_nm": 1.68, "refractive_index_at_589_nm_by_polarisation": {"at 25° from a": 1.5, "at 12° from b": 1.72, "at 21° from c": 1.82}, "birefringence_at_long_wavelengths": 0.296, "birefringence_at_589_nm": 0.316, "abbe_number": 47, "onset_of_direct_absorption_at_1_per_μm_eV": 6.07, "onset_above_band_gap_eV": 1.58, "onset_of_direct_absorption_at_10_per_μm_eV": 6.58, "direct_absorption_at_589_nm_per_μm": 0, "efficiency_of_an_ideal_solar_cell_0.5_μm_thick_by_direct_absorption_percent": 0.0}, "structure": {"cell": {"a": 6.926, "b": 7.959, "c": 9.216, "alpha": 86.08, "beta": 82.67, "gamma": 67.41}, "sites": [["Co", "1a", 0, 0, 0], ["C", "2i", 0.1867, 0.7669, 0.5468], ["C", "2i", 0.2106, 0.5554, 0.3762], ["C", "2i", 0.2724, 0.4206, 0.4865], ["C", "2i", 0.2814, 0.4796, 0.6235], ["C", "2i", 0.2802, 0.2189, 0.9661], ["C", "2i", 0.3701, 0.1841, 0.6231], ["C", "2i", 0.3915, 0.3163, 0.8596], ["O", "2i", 0.1131, 0.986, 0.1974], ["O", "2i", 0.1281, 0.1921, 0.926], ["O", "2i", 0.2711, 0.7891, 0.9151], ["O", "2i", 0.35, 0.175, 0.089], ["N", "2i", 0.1715, 0.729, 0.4109], ["N", "2i", 0.1924, 0.5205, 0.2402], ["N", "2i", 0.2385, 0.6514, 0.6596], ["N", "2i", 0.3284, 0.2349, 0.4881], ["N", "2i", 0.3432, 0.3265, 0.7105], ["H", "2i", 0.1366, 0.8924, 0.2788], ["H", "2i", 0.1542, 0.9085, 0.567], ["H", "2i", 0.1143, 0.6243, 0.173], ["H", "2i", 0.2087, 0.0507, 0.1921], ["H", "2i", 0.2244, 0.3908, 0.2124], ["H", "2i", 0.2567, 0.7423, 0.8212], ["H", "2i", 0.3469, 0.455, 0.8972], ["H", "2i", 0.4062, 0.8051, 0.9038], ["H", "2i", 0.4247, 0.045, 0.664], ["H", "2i", 0.4393, 0.7513, 0.1362]], "relaxed_in": "r²SCAN+rVV10", "starting_structure": "a measured one from the Crystallography Open Database"}, "ground_state": {"method": "r²SCAN+rVV10", "program": "dft", "energy_above_hull_meV_per_atom": 127, "magnetic_order": "ferromagnetic", "kind_of_order_is_decided_in_this_method": false}, "notes_on_the_results": {"notes": ["Every transition is moved up by 2.65 eV, which makes the least direct gap 4.52 eV, as in HSE06. The band gap in HSE06 is 4.49 eV, and without phonons nothing is absorbed between the two.", "The transition across r²SCAN+rVV10's least direct gap, at the zone-boundary point k = (0, 0.5, 0), is forbidden or nearly so: its Kane energy 2|p|²/m is under 0.01 eV. The first transition at that point whose mean Kane energy is 1 eV or more lies 2.19 eV higher.", "Direct absorption that is under 1 per μm, but can still matter in a thick piece, begins at the least direct gap of 4.52 eV.", "Some polarisation reaches 1 per μm at 5.77 eV, and at 6.50 eV all of them do, a spread of 0.73 eV. The first polarisation lies at 44° from b and the last at 55° from b, 76° apart. In between, the strongest absorption falls back to 0.12 per μm, at 6.02 eV.", "Up to 12 eV, the mean ε₂, smoothed by 0.1 eV, has 5 peaks, of which the lowest in energy and the most prominent are 5.7 at 6.7 eV, 2.1 at 7.4 eV, 3.2 at 8.3 eV and 2.4 at 9.5 eV.", "The shift exceeds the gap that it corrects, so the strength of the absorption near the edge is uncertain. Where that absorption is strong, the index is uncertain too, even at long wavelengths. In a magnet one shift for all transitions is crude, and those within an ion's own shell, which colour many such crystals, are missing.", "The remaining notes are on the crystal's structure and ground state.", "The magnetic order is undecided, since the lowest states are too close to rank with confidence."]}, "run_times": {"this_property": ["HSE06 single point with band energies (53 atoms, 18 k-points, bands at 6 k-points, spin-polarised): 2.6 min on 16 vCPUs (Intel Xeon).", "r²SCAN+rVV10 single point with independent-particle optics (53 atoms, 100 k-points, 50-point k-mesh for the optics, 221 bands, k·p interpolation between the k-points, spin-polarised): 81 s on 16 vCPUs (AMD EPYC).", "r²SCAN+rVV10 single point with independent-particle optics (53 atoms, 100 k-points, 1 k-point for the optics, 72 empty bands, spin-polarised): 2.3 min on 16 vCPUs (AMD EPYC).", "Together these used 1.7 vCPU-hours."]}}